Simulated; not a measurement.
{"formula": "Rb2Si2O5", "space_group": "C2/c", "property": "spin–orbit splittings at the band edges", "method": {"name": "r²SCAN with spin–orbit coupling", "program": "dft", "known_error": "In our tests on 11 semiconductors with no atom heavier than tellurium, r²SCAN's split-off energies were typically 5% under the measured ones (in Carrier and Wei, arXiv:cond-mat/0403409), while its gaps are usually too narrow, and its spin splittings have had only one test against measurement (Sakano et al., arXiv:1205.3005)."}, "notes": ["The bands, and so the gap, were made self-consistent with spin–orbit coupling, with no atom moved.", "The crystal has an inversion, which with time reversal keeps every level twofold, so no band's spins are split.", "The remaining notes are on the crystal's structure and ground state.", "The gap in r²SCAN is typically 20 to 30% too narrow, by our tests."], "caution": "The crystal's structure or ground state is in some doubt; see the notes after the results.", "values": {"r²SCAN_gap_without_the_coupling_eV": 4.76, "r²SCAN_gap_with_the_coupling_eV": 4.76, "valence_top_at": "Γ", "conduction_bottom_at": "Γ", "valence_spin_splitting_meV": 0, "valence_spin_splitting_coefficient_α_eV_Å": 0, "conduction_spin_splitting_meV": 0, "conduction_spin_splitting_coefficient_α_eV_Å": 0}, "structure": {"cell": {"a": 10.142, "b": 8.417, "c": 14.752, "beta": 89.79}, "sites": [["Rb", "8f", 0.0799, 0.1132, 0.1038], ["Rb", "8f", 0.1512, 0.4004, 0.5727], ["Si", "8f", 0.1142, 0.2056, 0.8191], ["Si", "8f", 0.1394, 0.4122, 0.2941], ["O", "4e", 0, 0.3482, 0.25], ["O", "4e", 0, 0.8632, 0.25], ["O", "8f", 0.0814, 0.1684, 0.9211], ["O", "8f", 0.1307, 0.3943, 0.7959], ["O", "8f", 0.1683, 0.3349, 0.3888], ["O", "8f", 0.2466, 0.3767, 0.2127]], "relaxed_in": "r²SCAN", "starting_structure": "a calculated one from the Materials Project"}, "ground_state": {"method": "r²SCAN", "program": "dft", "energy_above_hull_meV_per_atom": 10, "magnetic_order": "none"}, "notes_on_the_results": {"notes": ["Without the coupling, neither edge is a threefold level that lies clear of the other bands, so no split-off energy is given.", "The remaining notes are on the crystal's structure and ground state.", "The crystal's relaxation moved far from the starting structure.", "The crystal lies 10 meV per atom above another structure of this formula, one built by analogy with a form of Cs₂Si₂O₅, in space group P2_1/c."]}, "run_times": {"this_property": ["r²SCAN+SOC single point with band energies (36 atoms, 16 k-points, with a search for the band edges over many further k-points): 29 s on 16 vCPUs (AMD EPYC)."]}}